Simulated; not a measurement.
{"series": "Exchange of iBu in Al(iBu)3 with a co-reactant, in the gas", "what_changes": "the co-reactant", "about": "These values are gathered from the members' own records, and the series may have further members that aren't given here. A pair of members is compared in the methods that have both. The methods disagree on it if two put it in opposite orders, each by more than any stated margin, and it's otherwise too close to tell if one is within that margin. Signs are counted likewise. A percentage is null where the mean size is within the margin. Agreement between methods doesn't show that they're right.", "quantities": [{"quantity": "the reaction's enthalpy at 298 K, in kJ/mol", "methods_and_checks": ["Single points, in Gaussian bases, on PBE0-D3(BJ) structures, with shared vibrational and spin–orbit terms. CCSD(T) is in a triple-zeta basis, with MP2's correction to quadruple zeta. A member may never have been made. The check that follows covers only the members that are marked as within it. On 30 measured exchange enthalpies (nearly all the mean, per ligand, of replacing all of a centre's halides, methyls or hydrides with HF or water), ωB97M-V is off by a mean of 5 kJ/mol (11%), and passes the marks that were set beforehand."], "members": [{"member": "HF, which leaves F on the centre and gives H–iBu", "note": "It's within the check.", "ωB97M-V": -194.9, "PBE0-D3(BJ)": -188.9, "r²SCAN-D4": -202.1, "ωB97M(2)": -196.6, "CCSD(T)": -197.5}, {"member": "NH3, which leaves NH2 on the centre and gives H–iBu", "ωB97M-V": -100.5, "PBE0-D3(BJ)": -97.3, "r²SCAN-D4": -104.5, "ωB97M(2)": -103.0, "CCSD(T)": -104.6}, {"member": "H2O, which leaves OH on the centre and gives H–iBu", "ωB97M-V": -143.1, "PBE0-D3(BJ)": -138.0, "r²SCAN-D4": -149.1, "ωB97M(2)": -145.5, "CCSD(T)": -146.2}], "agreement": {"margin": 4.0, "all methods": {"on_each_member's_sign": {"agree": 3, "disagree": 0}, "on_each_pair's_order": {"agree": 3, "disagree": 0}}, "PBE0-D3(BJ) against ωB97M-V": {"on_each_member's_sign": {"agree": 3, "disagree": 0}, "on_each_pair's_order": {"agree": 3, "disagree": 0}, "mean_difference": 4.77, "mean_absolute_difference_as_percent_of_the_mean_size": 3.3, "mean_absolute_difference_in_changes_between_members_as_percent_of_their_mean_size": 3.0}, "r²SCAN-D4 against ωB97M-V": {"on_each_member's_sign": {"agree": 3, "disagree": 0}, "on_each_pair's_order": {"agree": 3, "disagree": 0}, "mean_difference": -5.73, "mean_absolute_difference_as_percent_of_the_mean_size": 3.9, "mean_absolute_difference_in_changes_between_members_as_percent_of_their_mean_size": 3.4}, "ωB97M(2) against ωB97M-V": {"on_each_member's_sign": {"agree": 3, "disagree": 0}, "on_each_pair's_order": {"agree": 3, "disagree": 0}, "mean_difference": -2.2, "mean_absolute_difference_as_percent_of_the_mean_size": 1.5, "mean_absolute_difference_in_changes_between_members_as_percent_of_their_mean_size": 0.8}, "CCSD(T) against ωB97M-V": {"on_each_member's_sign": {"agree": 3, "disagree": 0}, "on_each_pair's_order": {"agree": 3, "disagree": 0}, "mean_difference": -3.27, "mean_absolute_difference_as_percent_of_the_mean_size": 2.2, "mean_absolute_difference_in_changes_between_members_as_percent_of_their_mean_size": 1.6}}}, {"quantity": "the saddle point's enthalpy over the separate reactants at 298 K, in kJ/mol", "methods_and_checks": ["Single points, in Gaussian bases, on PBE0-D3(BJ) structures, with shared vibrational and spin–orbit terms. CCSD(T) is in a triple-zeta basis, with MP2's correction to quadruple zeta. A member may never have been made. The check that follows covers only the members that are marked as within it. A check on 9 measured activation energies (of β-hydride elimination from alkyls of B, Al and Ga, and of the decay of SiH4, Si2H6 and GeH4) missed its marks, as only 5 gave a saddle in PBE0. With ωB97M-V added for such saddles, 9 of the same cases give one, and ωB97M-V is off by a mean of 10 kJ/mol (6.3%), and most on Si2H6, whose saddle lies under its products. Its changes between like molecules are 83% off, and too few are clear for a verdict. Any complex of the two reactants isn't calculated here. Where a Lewis acid meets a base such as NH3 or H2O, the barrier from their complex can be higher by 100 kJ/mol or more."], "members": [{"member": "HF, which leaves F on the centre and gives H–iBu", "note": "The saddle lies below the separate reactants, which first bind to each other.", "ωB97M-V": -25.3, "PBE0-D3(BJ)": -28.9, "r²SCAN-D4": -37.9, "ωB97M(2)": -20.8, "CCSD(T)": -20.1}, {"member": "NH3, which leaves NH2 on the centre and gives H–iBu", "ωB97M-V": 20.2, "PBE0-D3(BJ)": 6.7, "r²SCAN-D4": -0.6, "ωB97M(2)": 23.2, "CCSD(T)": 20.6}, {"member": "H2O, which leaves OH on the centre and gives H–iBu", "note": "The saddle lies below the separate reactants, which first bind to each other.", "ωB97M-V": -9.7, "PBE0-D3(BJ)": -18.7, "r²SCAN-D4": -28.8, "ωB97M(2)": -6.2, "CCSD(T)": -7.5}], "agreement": {"margin": 4.0, "all methods": {"on_each_member's_sign": {"agree": 2, "disagree": 0, "too_close_to_tell": 1}, "on_each_pair's_order": {"agree": 3, "disagree": 0}}, "PBE0-D3(BJ) against ωB97M-V": {"on_each_member's_sign": {"agree": 3, "disagree": 0}, "on_each_pair's_order": {"agree": 3, "disagree": 0}, "mean_difference": -8.7, "mean_absolute_difference_as_percent_of_the_mean_size": 47.3, "mean_absolute_difference_in_changes_between_members_as_percent_of_their_mean_size": 21.8}, "r²SCAN-D4 against ωB97M-V": {"on_each_member's_sign": {"agree": 2, "disagree": 0, "too_close_to_tell": 1}, "on_each_pair's_order": {"agree": 3, "disagree": 0}, "mean_difference": -17.5, "mean_absolute_difference_as_percent_of_the_mean_size": 95.1, "mean_absolute_difference_in_changes_between_members_as_percent_of_their_mean_size": 18.0}, "ωB97M(2) against ωB97M-V": {"on_each_member's_sign": {"agree": 3, "disagree": 0}, "on_each_pair's_order": {"agree": 3, "disagree": 0}, "mean_difference": 3.67, "mean_absolute_difference_as_percent_of_the_mean_size": 19.9, "mean_absolute_difference_in_changes_between_members_as_percent_of_their_mean_size": 3.3}, "CCSD(T) against ωB97M-V": {"on_each_member's_sign": {"agree": 3, "disagree": 0}, "on_each_pair's_order": {"agree": 3, "disagree": 0}, "mean_difference": 2.6, "mean_absolute_difference_as_percent_of_the_mean_size": 14.1, "mean_absolute_difference_in_changes_between_members_as_percent_of_their_mean_size": 10.5}}}]}